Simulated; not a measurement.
{"formula": "CaZn2WN4", "space_group": "Pmn2_1", "property": "Raman spectrum", "method": {"name": "harmonic modes at Γ, from force constants, Born charges and Raman tensors by perturbation theory in r²SCAN, with Placzek's formula for a powder's areas at 532 nm and 300 K, off resonance", "program": "The DFT code, with our own scripts for the modes, their symmetries and their areas", "known_error": "In our tests on 40 insulators, half of 110 measured Raman lines were met within 1.4%, and nine in ten within 7%; the line of largest area was the one that is measured strongest in 8 of 10 crystals (whose spectra we took from memory), and no efficiency was set against a measured one."}, "notes": ["Strongest means of largest area. Widths aren't calculated, and a narrow line may stand taller.", "Only a few kinds of bond are examined in naming a mode's motion, so it may also stretch others.", "Polar modes are given at their transverse frequencies, with only the Raman area that is scattered within about 15 cm⁻¹ of those. Their longitudinal and oblique waves scatter at other frequencies, and are left out of the lines, the total and the shares.", "Stability away from Γ wasn't calculated.", "The values leave out spin–orbit coupling.", "The remaining notes are on the crystal's structure and ground state.", "The gap in r²SCAN is typically 20 to 30% too narrow, by our tests."], "values": {"lines_allowed_by_symmetry": 45, "strongest_line_cm-1": 911, "strongest_line_percent_of_area": 44, "strongest_line_efficiency_1e-9_per_cm_per_sr": 710, "total_efficiency_1e-9_per_cm_per_sr": 1600, "lines": [{"frequency_cm-1": 105, "symmetry": "A2", "area_percent_of_strongest": "<1", "kinetic_energy_and_motion": "W 42%, Zn 21%, Ca 20%"}, {"frequency_cm-1": 108, "symmetry": "A2", "area_percent_of_strongest": "<1", "kinetic_energy_and_motion": "Zn 72%"}, {"frequency_cm-1": 116, "symmetry": "A1", "area_percent_of_strongest": 5, "kinetic_energy_and_motion": "Zn 47%, W 38%"}, {"frequency_cm-1": 125, "symmetry": "B2", "area_percent_of_strongest": "<1", "kinetic_energy_and_motion": "W 74%"}, {"frequency_cm-1": 136, "symmetry": "B1", "area_percent_of_strongest": "<1", "kinetic_energy_and_motion": "Zn 91%"}, {"frequency_cm-1": 138, "symmetry": "A1", "area_percent_of_strongest": 6, "kinetic_energy_and_motion": "Ca 40%, W 35%, Zn 16%"}, {"frequency_cm-1": 142, "symmetry": "A2", "area_percent_of_strongest": "<1", "kinetic_energy_and_motion": "Zn 89%"}, {"frequency_cm-1": 150, "symmetry": "B2", "area_percent_of_strongest": "<1", "kinetic_energy_and_motion": "Zn 51%, Ca 43%"}, {"frequency_cm-1": 162, "symmetry": "B1", "area_percent_of_strongest": 1, "kinetic_energy_and_motion": "Zn 63%, W 22%"}, {"frequency_cm-1": 165, "symmetry": "A2", "area_percent_of_strongest": 1, "kinetic_energy_and_motion": "Zn 95%"}, {"frequency_cm-1": 175, "symmetry": "A1", "area_percent_of_strongest": 2, "kinetic_energy_and_motion": "Zn 79%"}, {"frequency_cm-1": 177, "symmetry": "B2", "area_percent_of_strongest": "<1", "kinetic_energy_and_motion": "Zn 67%, W 17%"}, {"frequency_cm-1": 179, "symmetry": "B1", "area_percent_of_strongest": "<1", "kinetic_energy_and_motion": "Zn 84%"}, {"frequency_cm-1": 193, "symmetry": "A1", "area_percent_of_strongest": 2, "kinetic_energy_and_motion": "Zn 76%, W 21%"}, {"frequency_cm-1": 203, "symmetry": "B2", "area_percent_of_strongest": "<1", "kinetic_energy_and_motion": "Ca 76%"}, {"frequency_cm-1": 203, "symmetry": "A1", "area_percent_of_strongest": 2, "kinetic_energy_and_motion": "Ca 87%"}, {"frequency_cm-1": 209, "symmetry": "B2", "area_percent_of_strongest": "<1", "kinetic_energy_and_motion": "Zn 73%, W 15%"}, {"frequency_cm-1": 229, "symmetry": "A1", "area_percent_of_strongest": 2, "kinetic_energy_and_motion": "Ca 41%, Zn 41%"}, {"frequency_cm-1": 239, "symmetry": "A2", "area_percent_of_strongest": 2, "kinetic_energy_and_motion": "Ca 47%, W 29%, N 19%"}, {"frequency_cm-1": 245, "symmetry": "B2", "area_percent_of_strongest": "<1", "kinetic_energy_and_motion": "Zn 49%, Ca 36%"}, {"frequency_cm-1": 256, "symmetry": "B1", "area_percent_of_strongest": 1, "kinetic_energy_and_motion": "Ca 54%, Zn 21%, W 16%"}, {"frequency_cm-1": 331, "symmetry": "B2", "area_percent_of_strongest": "<1", "kinetic_energy_and_motion": "N 90%"}, {"frequency_cm-1": 334, "symmetry": "A1", "area_percent_of_strongest": 5, "kinetic_energy_and_motion": "N 92%"}, {"frequency_cm-1": 373, "symmetry": "A2", "area_percent_of_strongest": "<1", "kinetic_energy_and_motion": "N 89%"}, {"frequency_cm-1": 402, "symmetry": "A1", "area_percent_of_strongest": 5, "kinetic_energy_and_motion": "N 94%"}, {"frequency_cm-1": 405, "symmetry": "B2", "area_percent_of_strongest": 9, "kinetic_energy_and_motion": "N 93%"}, {"frequency_cm-1": 410, "symmetry": "B1", "area_percent_of_strongest": "<1", "kinetic_energy_and_motion": "N 80%, Ca 17%"}, {"frequency_cm-1": 416, "symmetry": "A2", "area_percent_of_strongest": 4, "kinetic_energy_and_motion": "N 73%, Ca 26%"}, {"frequency_cm-1": 430, "symmetry": "B1", "area_percent_of_strongest": 3, "kinetic_energy_and_motion": "N 92%"}, {"frequency_cm-1": 463, "symmetry": "A1", "area_percent_of_strongest": 7, "kinetic_energy_and_motion": "N 93%"}, {"frequency_cm-1": 470, "symmetry": "A2", "area_percent_of_strongest": 5, "kinetic_energy_and_motion": "N 97%"}, {"frequency_cm-1": 474, "symmetry": "B2", "area_percent_of_strongest": 4, "kinetic_energy_and_motion": "N 93%"}, {"frequency_cm-1": 476, "symmetry": "B1", "area_percent_of_strongest": 2, "kinetic_energy_and_motion": "N 99%"}, {"frequency_cm-1": 490, "symmetry": "A1", "area_percent_of_strongest": 3, "kinetic_energy_and_motion": "N 95%"}, {"frequency_cm-1": 501, "symmetry": "A2", "area_percent_of_strongest": 11, "kinetic_energy_and_motion": "N 95%"}, {"frequency_cm-1": 501, "symmetry": "B1", "area_percent_of_strongest": 7, "kinetic_energy_and_motion": "N 96%"}, {"frequency_cm-1": 507, "symmetry": "B2", "area_percent_of_strongest": 4, "kinetic_energy_and_motion": "N 95%"}, {"frequency_cm-1": 699, "symmetry": "A1", "area_percent_of_strongest": 2, "kinetic_energy_and_motion": "N 92%; stretches W–N"}, {"frequency_cm-1": 722, "symmetry": "A1", "area_percent_of_strongest": 1, "kinetic_energy_and_motion": "N 92%; stretches W–N"}, {"frequency_cm-1": 742, "symmetry": "B2", "area_percent_of_strongest": "<1", "kinetic_energy_and_motion": "N 92%; stretches W–N"}, {"frequency_cm-1": 743, "symmetry": "B1", "area_percent_of_strongest": "<1", "kinetic_energy_and_motion": "N 91%; stretches W–N"}, {"frequency_cm-1": 766, "symmetry": "B2", "area_percent_of_strongest": "<1", "kinetic_energy_and_motion": "N 93%; stretches W–N"}, {"frequency_cm-1": 799, "symmetry": "A2", "area_percent_of_strongest": "<1", "kinetic_energy_and_motion": "N 92%; stretches W–N"}, {"frequency_cm-1": 911, "symmetry": "B2", "area_percent_of_strongest": 28, "kinetic_energy_and_motion": "N 99%; stretches W–N"}, {"frequency_cm-1": 911, "symmetry": "A1", "area_percent_of_strongest": 100, "kinetic_energy_and_motion": "N 100%; stretches W–N"}], "optical_modes_by_where_symmetry_allows_them": {"Raman": "10A2", "Raman and infrared": "13A1 + 9B1 + 13B2"}, "mean_electronic_permittivity": 5.89}, "structure": {"cell": {"a": 7.142, "b": 5.632, "c": 5.36}, "sites": [["Ca", "2a", 0, 0.1861, 0], ["Zn", "4b", 0.2472, 0.3262, 0.4836], ["W", "2a", 0, 0.8096, 0.4788], ["N", "2a", 0, 0.1388, 0.5475], ["N", "2a", 0, 0.7783, 0.1318], ["N", "4b", 0.2107, 0.6621, 0.6099]], "relaxed_in": "r²SCAN", "starting_structure": "a calculated one from the Alexandria database"}, "ground_state": {"method": "r²SCAN", "program": "dft", "energy_above_hull_meV_per_atom": 4, "magnetic_order": "none"}, "notes_on_the_results": {"notes": ["A spectrum might not resolve the strongest and the line at 910.8 cm⁻¹. As one line, they would have an efficiency of 904 × 10⁻⁹ per cm and steradian, but only vibrations that symmetry makes equal count as one line here.", "In the vibration at 911 cm⁻¹, with the largest move of an atom taken as 0.1 Å, the first-order changes of length include +0.07 to +0.10 Å for W–N (1.86 to 1.89 Å long, and changing most at 1.86), −0.05 to −0.03 Å for Zn–N (2.03 to 2.09 Å long, and changing most at 2.03) and −0.05 to −0.01 Å for Ca–N (2.31 to 2.44 Å long, and changing most at 2.31).", "For the three strongest lines, the sites with at least 15% of the kinetic energy are: N3 (62%), N2 (21%) and N1 (17%) in the A1 line at 911 cm⁻¹; N3 (69%) and N2 (16%) in the B2 line at 911 cm⁻¹; N3 (68%) and N2 (16%) in the A2 line at 501 cm⁻¹. An element's sites are numbered in the structure's order."]}, "run_times": {"this_property": ["r²SCAN DFPT Γ-point phonons, permittivity and Born charges with their ground state (16 atoms, 48 k-points, further k-points of its own for the field's response): 39 s on 16 vCPUs (AMD EPYC).", "r²SCAN DFPT Raman tensors and χ⁽²⁾ with their ground state (16 atoms, 3×3×3 k-mesh, 100-point k-mesh for the density and further k-points of its own for the field's response): 78 s on 16 vCPUs (AMD EPYC).", "Together these used 31 vCPU-minutes."]}}